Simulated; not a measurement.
{"formula": "HfZr3O8", "space_group": "I-42m", "property": "barrier to an ion's migration", "of": {"ion": "O", "charge": -2, "mechanism": "vacancy", "path": "the easiest"}, "method": {"name": "HSE06 in a supercell, on paths from nudged elastic bands in the learned potential PET-MAD", "program": "The DFT code, with UPET 0.3.1 and ASE 3.30 for the paths", "known_error": "In our tests on 21 barriers of charged defects in insulators, nearly all of them vacancies, HSE06 missed the measured one by 0.16 eV on average and was too low in 17, where r²SCAN missed by 0.13 eV."}, "notes": ["The barrier is the least energy, above the lowest form of one isolated vacancy, at which the hops that were found join into an endless path. The energy to make the vacancy, its binding to other defects, and zero-point motion are left out.", "The supercell has 96 atoms and repeats every 10.2 Å, with the crystal's lattice held. The vacancy is made by removing O²⁻, against a uniform background charge, so no polaron goes with it. The lattice is r²SCAN's, and HSE06's own could give another barrier. The potential has no notion of charge, so its own energies may be those of another charge.", "The potential's own values come from structures that the learned potential PET-MAD relaxed and DFT didn't. The potential was trained on r²SCAN, and has no notion of charge.", "HSE06 samples the supercell's whole zone with one special k-point.", "An element's sites are numbered in the order in which the structure lists them.", "Fixed settings of the search for hops, unless a run says otherwise: BFGS relaxes the defect's forms to 0.015 eV/Å or for 150 steps, whichever comes first. A band starts with 5 to 9 images between its ends, and has springs of 1 eV/Å² and the improved tangent. FIRE moves it to 0.3 eV/Å or for 25 steps, and then, with its top image climbing and looser limits for the others, to 0.04 eV/Å or for 80 steps. A band that passes a resting place is split there. A top image that hasn't settled is then moved on its own, by BFGS. A hop is given up if its ends relax to other places, if over 0.12 eV/Å is left on its top image, or if an atom jumps over 2.2 Å between images. In a larger cell BFGS relaxes each form and saddle to 0.01 eV/Å or for 110 steps, with a saddle kept from moving along its band. Any band still running 120 minutes into the search is stopped, and so is any relaxation at 180 minutes.", "Fixed settings of DFT's correction of a hop: it takes up to 10 quasi-Newton steps, which start from the potential's force constants and move no atom over 0.2 Å. They end once the next is predicted to change the energy by under 0.02 eV, or 0.06 after the last that is allowed, and that change is added. A saddle whose first forces reach 0.15 eV/Å (rms) is also tested by a step off it, if any step is left. HSE06 takes its own such steps after the semilocal functional's, from that one's geometry and force constants wherever it has settled the cell.", "The values leave out spin–orbit coupling.", "The remaining notes are on the crystal's structure and ground state.", "The gap in r²SCAN is typically 20 to 30% too narrow, by our tests."], "caution": "Some of these results are doubtful; see the notes after them.", "values": {"barrier_eV": 0.46, "path_crosses_the_crystal": "in the ab plane", "hops_calculated_in_DFT": [{"between": "O1 and O2", "length_Å": 2.6, "direction": "in the bc plane", "saddle_above_the_lowest_form_eV": 0.44}, {"between": "O1 and O2", "length_Å": 2.61, "direction": "in the bc plane", "saddle_above_the_lowest_form_eV": 0.46}, {"between": "O1 and O2", "length_Å": 2.6, "direction": "along c", "saddle_above_the_lowest_form_eV": 0.5}, {"between": "O1 and O2", "length_Å": 2.62, "direction": "along c", "saddle_above_the_lowest_form_eV": 0.5}], "energy_above_the_lowest_form_eV": {"O1": 0.0, "O2": 0.01}, "neighbours_of_the_moving_ion": {"at_the_limiting_saddle": "2 Zr at 1.97 Å and 8 O at 2.68 to 3.01 Å", "nearest_other_atom_there": "Zr at 3.21 Å", "nearest_Zr_there_had_they_not_moved": "1.82 Å", "nearest_Zr_when_it_is_on_its_lattice_site": "3 at 2.07 to 2.39 Å"}, "by_the_learned_potential_alone": {"barrier_without_size_correction_eV": 0.53, "energies_along_the_limiting_hop_without_size_correction_eV": [0.0, 0.18, 0.44, 0.53, 0.45, 0.21, 0.02], "limiting_hop_bows_by_Å": 0.0}}, "structure": {"cell": {"a": 5.084, "c": 10.444}, "sites": [["Hf", "2a", 0, 0, 0], ["Zr", "2b", 0, 0, 0.5], ["Zr", "4d", 0, 0.5, 0.25], ["O", "8i", 0.2487, 0.2487, 0.098], ["O", "8i", 0.2501, 0.2501, 0.8487]], "relaxed_in": "r²SCAN", "starting_structure": "an ordered model of a disordered alloy, made by putting other elements into a structure from the Materials Project or the Crystallography Open Database and relaxing it with the learned potential PET-OMat"}, "ground_state": {"method": "r²SCAN", "program": "dft", "energy_above_hull_meV_per_atom": 32, "magnetic_order": "none"}, "notes_on_the_results": {"notes": ["As the potential relaxes it in this supercell, without DFT, the vacancy is lowest at O1. It is 0.02 eV higher at O2.", "The barrier isn't corrected for the strain between the defect and its periodic copies, which is often worth 0.1 eV. The potential's correction, from a cell of 192 atoms (12.7 Å), wasn't applied, since its energies, on structures that it relaxed and DFT didn't, shift there against each other by up to 0.30 eV, which is more than strain would explain, so the cell's size may matter more than usual. By a sum over point charges, the charge's interaction with its copies makes the barrier too high by about 0.5 eV divided by the static permittivity, which wasn't calculated.", "For comparison, r²SCAN by the DFT code puts the limiting saddle 0.52 eV above the same form of the vacancy, in the same supercell, where HSE06 has 0.46.", "On the vacancy as r²SCAN had relaxed it, HSE06 found forces of 0.09 eV/Å (rms), and took 1 step, which moved atoms by up to 0.03 Å. On the saddle as r²SCAN had relaxed it, HSE06 found forces of 0.10 eV/Å (rms), and took 1 step, which moved atoms by up to 0.04 Å.", "HSE06's barrier was sought only for the easiest path. In the semilocal functional, the easiest path takes 0.52 eV, and joining hops into one network in all three directions takes 0.56 eV, by a calculation that rests partly on structures which only the potential relaxed.", "In the supercell the potential has 0.53 eV for the saddle that limits its own easiest path, and on the same structures, with no atom moved, a second potential, PET-OMat, has 0.52 eV.", "The search follows a limited number of forms and hops, and can miss a lower path. Of 13 candidate hops, 7 were followed to a saddle."]}, "run_times": {"this_property": ["HSE06 single point, 13 runs: from 9 s (12 atoms, 3×3×3 k-mesh) to 80 s (95 atoms, 1 k-point, charged cell) on 16 vCPUs (AMD EPYC), summing to 12 min.", "r²SCAN single point, 13 runs: from 5 s (12 atoms, 3×3×3 k-mesh) to 50 s (95 atoms, 1 k-point, charged cell) on 4 vCPUs, summing to 5.7 min.", "The learned potential PET-MAD, relaxations and nudged elastic bands for a vacancy's hops (95 atoms, at least 7 paths, minima and saddles relaxed again with 191 atoms): 9.7 min on 16 vCPUs (Intel Xeon).", "The learned potential PET-MAD, finite-difference Hessian to precondition DFT's steps, 6 runs (95 atoms): 93 s to 1.8 min each on 4 vCPUs (Intel Xeon), summing to 9.9 min.", "Together these used 6.9 vCPU-hours."]}}